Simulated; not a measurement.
{"formula": "C20H36NiS8", "space_group": "P-1", "property": "orbital make-up of the electronic states", "method": {"name": "r²SCAN+rVV10, with Löwdin's projections of the states", "program": "our DFT code", "known_error": "In our tests on 61 crystals, our DFT code and VASP agreed within 0.05 eV on a centre and 1 point on a share nine times in ten, but another choice of orbitals often changes a share by 10 to 60% of itself, and typically moves a centre by 0.1 eV, or by 0.3 for an early metal's d and 0.7 for a metal's p."}, "notes": ["Our DFT code projects the states on free atoms' orbitals, made orthogonal by Löwdin's method, and our own script averages over energy, so counts and shares are approximate.", "A shell's centre is the mean energy of the middle 80% of its filled states, over all its element's atoms, and its marks are the means around their 10% and 90% points. Its count includes its share of the bonds, so a formally empty shell has one too.", "Energies are from the valence-band top, and states are counted down to −12 eV, or −17 for C 2p and S 3p. A shell may have gaps between its marks, so its centre is a mean and needn't be a level. Weight in a distant band can pull a mark far out, and the centre too.", "The shares of the highest filled and the lowest empty state are means over any states that are degenerate with them. Those within 0.3 eV can differ, since a flatter band nearby can outweigh that state.", "The rest of the states lies in shells that aren't named, such as most elements' outer s, or in no orbital, as between the atoms. Most metals' empty p shells aren't projected on, so their neighbours' counts and shares take in part of that weight."], "caution": "The crystal's structure or ground state is in some doubt; see the notes after the results.", "structure": {"cell": {"a": 5.493, "b": 8.552, "c": 14.576, "alpha": 101.31, "beta": 91.88, "gamma": 98.75}, "sites": [["Ni", "1a", 0, 0, 0], ["C", "2i", 0.0413, 0.0129, 0.7937], ["C", "2i", 0.0917, 0.5309, 0.8692], ["C", "2i", 0.1204, 0.5697, 0.1967], ["C", "2i", 0.2534, 0.1167, 0.8371], ["C", "2i", 0.2484, 0.6448, 0.4391], ["C", "2i", 0.2795, 0.6212, 0.8158], ["C", "2i", 0.2973, 0.168, 0.3458], ["C", "2i", 0.3106, 0.6619, 0.1452], ["C", "2i", 0.3616, 0.6775, 0.5389], ["C", "2i", 0.3952, 0.2046, 0.4477], ["H", "2i", 0.0201, 0.617, 0.9234], ["H", "2i", 0.0466, 0.6544, 0.2509], ["H", "2i", 0.0808, 0.5545, 0.4286], ["H", "2i", 0.1796, 0.4514, 0.9056], ["H", "2i", 0.1962, 0.7063, 0.7826], ["H", "2i", 0.2091, 0.4897, 0.2324], ["H", "2i", 0.2004, 0.7549, 0.4209], ["H", "2i", 0.2264, 0.7386, 0.1059], ["H", "2i", 0.2329, 0.7277, 0.5879], ["H", "2i", 0.2557, 0.2767, 0.3239], ["H", "2i", 0.26, 0.2548, 0.4937], ["H", "2i", 0.3507, 0.5369, 0.7607], ["H", "2i", 0.3781, 0.6008, 0.3887], ["H", "2i", 0.393, 0.5645, 0.5583], ["H", "2i", 0.435, 0.6903, 0.8621], ["H", "2i", 0.4037, 0.5796, 0.0966], ["H", "2i", 0.4332, 0.1183, 0.3003], ["H", "2i", 0.4252, 0.0924, 0.4686], ["S", "2i", 0.0179, 0.019, 0.3274], ["S", "2i", 0.1569, 0.0797, 0.1385], ["S", "2i", 0.3026, 0.146, 0.9559], ["S", "2i", 0.4603, 0.2096, 0.7689]], "relaxed_in": "r²SCAN+rVV10", "starting_structure": "a measured one from the Crystallography Open Database"}, "values": {"filled_shells": {"Ni 3d": {"electrons_per_atom": 8.7, "centre_eV": -2.18, "lower_mark_eV": -4.5, "upper_mark_eV": -0.9}, "C 2p": {"electrons_per_atom": 3.2, "centre_eV": null, "lower_mark_eV": null, "upper_mark_eV": -3.5}, "H 1s": {"electrons_per_atom": 0.7, "centre_eV": -5.86, "lower_mark_eV": -10.8, "upper_mark_eV": -3.5}, "S 3p": {"electrons_per_atom": 4.1, "centre_eV": -3.91, "lower_mark_eV": -8.2, "upper_mark_eV": -1.3}}, "shares_within_0.3_eV_of_the_valence_band_top_percent": {"S 3p": 60, "C 2p": 32, "H 1s": 3, "the rest": 4}, "shares_within_0.3_eV_of_the_conduction_band_bottom_percent": {"S 3p": 61, "C 2p": 25, "Ni 3d": 11, "H 1s": 1, "the rest": 2}, "shares_of_the_highest_filled_state_percent": {"S 3p": 61, "C 2p": 32, "H 1s": 3, "the rest": 4}, "shares_of_the_lowest_empty_state_percent": {"S 3p": 60, "C 2p": 25, "Ni 3d": 11, "H 1s": 1, "the rest": 3}}, "ground_state": {"method": "r²SCAN+rVV10", "program": "our DFT code", "energy_above_hull_meV_per_atom": 78, "magnetic_order": "none"}, "notes_on_the_results": {"notes": ["Part of C 2p lies far down, among the s bands, which pull its lower mark down to −11.7 eV, and can pull its centre too, which comes out at −6.06 eV, so neither is given as a value.", "The remaining notes are on the crystal's structure and ground state.", "Its volume ends 5% smaller than in the measured structure from which it began. The calculation leaves out thermal and zero-point expansion.", "In our tests on crystals of molecules, so narrow a gap in r²SCAN+rVV10 was typically 40 to 50% narrower than HSE06's."]}, "run_times": {"this_property": ["Our DFT code, r²SCAN+rVV10 single point with density of states (65 atoms, 72 k-points, 280-point k-mesh for the density of states): 2.6 min on 16 vCPUs (AMD EPYC)."]}}